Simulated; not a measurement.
{"formula": "Ba3As2", "space_group": "R-3c", "property": "orbital make-up of the electronic states", "method": {"name": "r²SCAN+rVV10, with Löwdin's projections of the states", "program": "our DFT code", "known_error": "In our tests on 61 crystals, our DFT code and VASP agreed within 0.05 eV on a centre and 1 point on a share nine times in ten, but another choice of orbitals often changes a share by 10 to 60% of itself, and typically moves a centre by 0.1 eV, or by 0.3 for an early metal's d and 0.7 for a metal's p."}, "notes": ["Our DFT code projects the states on free atoms' orbitals, made orthogonal by Löwdin's method, and our own script averages over energy, so counts and shares are approximate.", "A shell's centre is the mean energy of the middle 80% of its filled states, over all its element's atoms, and its marks are the means around their 10% and 90% points. Its count includes its share of the bonds, so a formally empty shell has one too.", "Energies are from the valence-band top, and states are counted down to −17 eV. A shell may have gaps between its marks, so its centre is a mean and needn't be a level. Weight in a distant band can pull a mark far out, and the centre too.", "The shares of the highest filled and the lowest empty state are means over any states that are degenerate with them. Those within 0.3 eV can differ, since a flatter band nearby can outweigh that state.", "The empty d shell of Ba is projected on for the shares, and not for the counts.", "The d shell of Ba is wide enough to take in part of the neighbours' states, so its weight in the filled states can be too high.", "These states are calculated without spin–orbit coupling, which would split Ba 5p."], "caution": "Some of these results are doubtful; see the notes after them.", "values": {"filled_shells": {"Ba 5p": {"electrons_per_atom": 6.0, "centre_eV": -13.02, "lower_mark_eV": -13.3, "upper_mark_eV": -12.7}, "As 4s": {"electrons_per_atom": 1.8, "centre_eV": -8.57, "lower_mark_eV": -9.8, "upper_mark_eV": -8.4}, "As 4p": {"electrons_per_atom": 5.0, "centre_eV": -0.62, "lower_mark_eV": -1.3, "upper_mark_eV": -0.2}}, "shares_within_0.3_eV_of_the_valence_band_top_percent": {"As 4p": 75, "Ba 5d": 19, "the rest": 5}, "shares_within_0.3_eV_of_the_conduction_band_bottom_percent": {"Ba 5d": 26, "As 4s": 12, "As 4p": 10, "the rest": 52}, "shares_of_the_highest_filled_state_percent": {"As 4p": 80, "Ba 5d": 14, "the rest": 6}, "shares_of_the_lowest_empty_state_percent": {"Ba 5d": 22, "As 4s": 14, "As 4p": 5, "the rest": 59}}, "structure": {"cell": {"a": 8.324, "c": 21.685}, "sites": [["Ba", "18e", 0.2932, 0, 0.25], ["As", "12c", 0, 0, 0.1445]], "relaxed_in": "r²SCAN+rVV10", "starting_structure": "a calculated one from the Alexandria database"}, "ground_state": {"method": "r²SCAN+rVV10", "program": "our DFT code", "energy_above_hull_meV_per_atom": 76, "magnetic_order": "none"}, "notes_on_the_results": {"notes": ["The highest energy at which Ba 5p holds most of the states is −12.77 eV, and the next band begins 3.75 eV above that.", "The rest of the states lies in shells that aren't named, such as most elements' outer s, or in no orbital, as between the atoms. At the conduction-band bottom it is so large that the named shells are a poor description. Most metals' empty p shells aren't projected on, so their neighbours' counts and shares take in part of that weight.", "The remaining notes are on the crystal's structure and ground state.", "The crystal lies 76 meV per atom above another structure of this formula, one built by analogy with a form of Ba₃P₂, in space group I-42d.", "At its size, the gap in r²SCAN+rVV10 is typically 20 to 40% too narrow, by our tests, and can be under half the real one."]}, "run_times": {"this_property": ["Our DFT code, r²SCAN+rVV10 single point with density of states, 2 runs (10 atoms, 4×4×4 k-mesh, 8×8×8 k-mesh for the density of states): 20 to 25 s each on 16 vCPUs (AMD EPYC).", "Of these, the runs added for the analysis of the shells (methods run: r²SCAN+rVV10) used 5.3 vCPU-minutes.", "Of these, the runs added for the analysis of the band edges (methods run: r²SCAN+rVV10) used 6.7 vCPU-minutes.", "A calculation may also rest on runs that weren't added for it."]}}